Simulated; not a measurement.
{"formula": "C16H14N2O", "space_group": "P2_1/m", "property": "relaxed structure and formation energy", "method": {"name": "r²SCAN+rVV10", "program": "dft", "known_error": "On molecular and organic crystals with hydrogen in our tests, none with a Hubbard U, it put 14 formation energies 0.1 eV per atom below their measured enthalpies, and made volumes 5% too small, on average. Its competing phases and elements may have used any of our builds. Put on one zero, their energies agreed within 0.13 meV per atom in nine of ten, but about one magnetic run in fifty ended in another state."}, "notes": ["The hull is built from a list of measured and predicted phases of these elements, in the same method. Most of those were relaxed by a learned potential and then loosely by DFT, which in a few left the potential's cell as it was.", "The formation energy leaves out zero-point energy, which matters with so much hydrogen.", "The cohesive energy is relative to free atoms, and not to free molecules.", "An organic compound can lie far above the hull and still keep, since its bonds change only over high barriers.", "The groups are judged by their atoms' distances, and leave out bonds to metals.", "A label such as C1 counts that element's sites, in the structure's order.", "The formation energy is relative to graphite, H₂ molecules, O₂ molecules and N₂ molecules.", "Our list of phases has no other structure of this formula, so none was compared."], "caution": "Some of these results are doubtful; see the notes after them.", "values": {"formation_energy_eV_per_atom": -0.061, "energy_above_hull_meV_per_atom": 185, "cohesive_energy_eV_per_atom": 5.17, "band_gap_eV": 1.64, "gap_is_direct": true, "least_direct_gap_eV": 1.64, "density_g_per_cm3": 1.35, "volume_Å3_per_atom": 9.31, "magnetic_order": "none", "covalent_groups_of_non_metals_per_formula_unit": {"C16H14N2O": 1}, "dimensions_of_bonding": 0, "is_polar": false, "nearest_neighbours_Å": {"C–H": 1.08, "C–O": 1.22, "C–N": 1.28, "C–C": 1.38}, "neighbours": {"C1, C6 and C7": "2 C at 1.38 to 1.53 Å and 1 N at 1.28 to 1.41 Å", "C2": "3 H at 1.09 Å and 1 N at 1.44 Å", "C3, C8, C9, C11, C13 and C14": "1 H at 1.08 Å and 2 C at 1.38 to 1.40 Å (C–C–C 118 to 122°)", "C4 and C12": "3 C at 1.39 to 1.50 Å", "C5": "1 O at 1.22 Å, 1 N at 1.37 Å and 1 C at 1.53 Å", "C10": "3 H at 1.09 Å and 1 C at 1.50 Å", "H1, H2, H3, H4, H5, H6, H7, H8, H9 and H10": "1 C at 1.08 to 1.09 Å", "O": "1 C at 1.22 Å", "N1": "3 C (1 at 1.37, 1 at 1.40 and 1 at 1.44 Å)", "N2": "2 C at 1.28 and 1.41 Å (117° apart)"}, "lowest_mixture_of_other_formulas": [{"formula": "C", "share_of_atoms": 0.439}, {"formula": "CH4", "space_group": "I-43m", "share_of_atoms": 0.227, "formation_energy_eV_per_atom": -0.258, "structure_is_from": "the Materials Project"}, {"formula": "NH3·H2O", "space_group": "Pbca", "share_of_atoms": 0.212, "formation_energy_eV_per_atom": -0.675}, {"formula": "NH3", "space_group": "P2_13", "share_of_atoms": 0.121, "formation_energy_eV_per_atom": -0.365, "structure_is_from": "the Materials Project"}], "energy_above_that_mixture_meV_per_atom": 185}, "structure": {"cell": {"a": 8.9, "b": 6.711, "c": 10.368, "beta": 97.2}, "sites": [["C", "2e", 0.0113, 0.25, 0.0566], ["C", "2e", 0.0317, 0.25, 0.3], ["C", "2e", 0.0419, 0.25, 0.828], ["C", "2e", 0.1057, 0.25, 0.9579], ["C", "2e", 0.2483, 0.25, 0.1688], ["C", "2e", 0.2609, 0.25, 0.0232], ["C", "2e", 0.3927, 0.25, 0.8473], ["C", "2e", 0.3868, 0.25, 0.5779], ["C", "2e", 0.7941, 0.25, 0.8984], ["C", "2e", 0.8112, 0.25, 0.6587], ["C", "2e", 0.8555, 0.25, 0.0287], ["C", "2e", 0.8846, 0.25, 0.7973], ["C", "4f", 0.3967, 0.0697, 0.7806], ["C", "4f", 0.3925, 0.071, 0.6462], ["H", "2e", 0.1241, 0.25, 0.3795], ["H", "2e", 0.1134, 0.25, 0.7508], ["H", "2e", 0.3826, 0.25, 0.4729], ["H", "2e", 0.672, 0.25, 0.8742], ["H", "2e", 0.7833, 0.25, 0.1052], ["H", "2e", 0.8955, 0.25, 0.5907], ["H", "4f", 0.0385, 0.6174, 0.6934], ["H", "4f", 0.2616, 0.6192, 0.361], ["H", "4f", 0.3962, 0.5694, 0.595], ["H", "4f", 0.4071, 0.5684, 0.835], ["O", "2e", 0.351, 0.25, 0.2578], ["N", "2e", 0.0964, 0.25, 0.1794], ["N", "2e", 0.3905, 0.25, 0.9829]], "relaxed_in": "r²SCAN+rVV10", "before_relaxation": {"source": "a measured one from the Crystallography Open Database", "space_group": "P2_1/m", "cell": {"a": 9.008, "b": 6.888, "c": 10.387, "beta": 98.93}, "sites": [["C", "2e", 0.0064, 0.25, 0.0445], ["C", "2e", 0.0199, 0.25, 0.2897], ["C", "2e", 0.0451, 0.25, 0.8188], ["C", "2e", 0.1029, 0.25, 0.9516], ["C", "2e", 0.2394, 0.25, 0.1689], ["C", "2e", 0.2566, 0.25, 0.0251], ["C", "2e", 0.3933, 0.25, 0.8557], ["C", "2e", 0.3941, 0.25, 0.5876], ["C", "2e", 0.7958, 0.25, 0.8752], ["C", "2e", 0.8223, 0.25, 0.6379], ["C", "2e", 0.8511, 0.25, 0.0069], ["C", "2e", 0.8887, 0.25, 0.7804], ["C", "4f", 0.3981, 0.0743, 0.7891], ["C", "4f", 0.3979, 0.0761, 0.6564], ["H", "2e", 0.097, 0.25, 0.368], ["H", "2e", 0.1092, 0.25, 0.7568], ["H", "2e", 0.3891, 0.25, 0.4975], ["H", "2e", 0.6922, 0.25, 0.8491], ["H", "2e", 0.7866, 0.25, 0.0687], ["H", "2e", 0.897, 0.25, 0.585], ["H", "4f", 0.044, 0.64, 0.711], ["H", "4f", 0.246, 0.637, 0.384], ["H", "4f", 0.4004, 0.5408, 0.612], ["H", "4f", 0.4014, 0.5428, 0.834], ["O", "2e", 0.3384, 0.25, 0.262], ["N", "2e", 0.0869, 0.25, 0.1714], ["N", "2e", 0.387, 0.25, 0.9912]]}}, "measured": ["Measured at 100 K: a = 9.008 Å, b = 6.888 Å, c = 10.387 Å and β = 98.93° (Smirnov et al., New Journal of Chemistry, 2019; COD 7057906). The relaxed volume is 3.5% smaller. In the measured cell, the relaxed fractional coordinates put every atom but H within 0.26 Å of its measured place, and every H within 0.39 Å. A measured place of H is often rough, above all where it was found with X-rays, which hardly see H and put it too near the atom that it is bonded to."], "notes_on_the_results": {"notes": ["DFT reaches this structure both by itself and after a learned potential has taken the relaxation's first steps. No distortion of lower symmetry was looked for, except any that an order of spins or orbitals brings, so the crystal may be unstable against one.", "The strongest bonds, judged by their lengths, form separate C₁₆H₁₄ON₂ groups, and the shortest contact between those is H–O at 2.21 Å. Between atoms other than H it is C–O at 3.17 Å.", "No moments survive from a start with parallel spins.", "The band gap is direct, at Γ. The valence bands are as high at the zone-boundary point k = (0.5, 0, 0), to within 0.01 eV. Here k is in the reciprocal axes of the conventional cell.", "In our tests on crystals of molecules, so narrow a gap in r²SCAN+rVV10 was typically 25 to 40% narrower than HSE06's, which may itself be too narrow."]}, "run_times": {"relaxation_and_ground_state": ["The learned potential PET-MAD, first guess at the structure, which DFT may not use (66 atoms): 59 s on 4 vCPUs (AMD EPYC).", "r²SCAN+rVV10 single point, 2 runs (66 atoms, 18 k-points, spin-polarised): 8 to 12 s each on 16 vCPUs (AMD EPYC).", "r²SCAN+rVV10 relaxation, 5 runs (66 atoms): from 9 s (12 k-points, 3 steps) to 20 s (18 k-points, 13 steps) on 16 vCPUs, summing to 74 s.", "r²SCAN+rVV10 single point with band energies, 2 runs (66 atoms, 18 k-points): 8 s (bands at 21 k-points) and 13 s (bands at 69 k-points) on 16 vCPUs (AMD EPYC).", "Together these used 35 vCPU-minutes."]}}